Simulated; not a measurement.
{"formula": "Ti5Sb", "space_group": "Cmmm", "property": "relaxed structure and formation energy", "method": {"name": "r²SCAN", "program": "dft", "known_error": "On alloys and other crystals with few anions or none in our tests, it missed measured formation enthalpies by 0.05 eV per atom and volumes by 1.5% on average. Its competing phases and elements may have used any of our builds. Put on one zero, their energies agreed within 0.13 meV per atom in nine of ten, but about one magnetic run in fifty ended in another state."}, "notes": ["A learned potential took the relaxation's first steps, and DFT finished it. No distortion of lower symmetry was looked for, except any that an order of spins or orbitals brings, so the crystal may be unstable against one.", "The values with spin–orbit coupling rest on a further run, with no atom moved and the spins started along c. All the others leave it out.", "The hull is built from a list of measured and predicted phases of these elements, in the same method. Most of those were relaxed by a learned potential and then loosely by DFT, which in a few left the potential's cell as it was.", "In our tests the cohesive energies of 22 transition metals missed by 0.4 eV per atom on average, and a compound carries its elements' errors in proportion.", "The states at the Fermi level are averaged over about 0.1 eV.", "A label such as Ti1 counts that element's sites, in the structure's order.", "The formation energy is relative to ω-Ti (lower in r²SCAN than its usual form) and rhombohedral Sb.", "Our list of phases has no other structure of this formula, so none was compared.", "r²SCAN can give a metal moments that are too large, or that the real one lacks, and can choose the wrong order."], "values": {"formation_energy_eV_per_atom": -0.267, "energy_above_hull_meV_per_atom": 29, "cohesive_energy_eV_per_atom": 4.59, "band_gap_eV": 0.0, "states_at_fermi_level_per_eV_per_atom": 0.89, "unenhanced_sommerfeld_coefficient_mJ_per_K2_per_mol_of_atoms": 2.1, "density_g_per_cm3": 5.61, "volume_Å3_per_atom": 17.82, "magnetic_order": "antiferromagnetic", "kind_of_order_is_decided_in_this_method": true, "net_moment_μB_per_formula_unit": 0.0, "formation_energy_with_spin_orbit_eV_per_atom": -0.265, "band_gap_with_spin_orbit_eV": 0.0, "states_at_fermi_level_with_spin_orbit_per_eV_per_atom": 0.89, "dimensions_of_bonding": 3, "is_polar": false, "nearest_neighbours_Å": {"Ti–Sb": 2.85, "Ti–Ti": 2.85}, "neighbours": {"Ti1": "4 Sb at 2.85 Å and 8 Ti (4 at 3.01 and 4 at 3.06 Å) [cuboctahedron]", "Ti2": "10 Ti at 2.85 to 3.06 Å and 2 Sb at 3.00 Å [cuboctahedron]", "Ti3": "10 Ti at 2.85 to 3.01 Å and 2 Sb at 3.06 Å [cuboctahedron]", "Sb": "12 Ti (4 at 2.85, 4 at 3.00 and 4 at 3.06 Å) [cuboctahedron]"}, "shortest_distances_of_other_pairs_Å": {"Sb–Sb": 3.94}, "lowest_mixture_of_other_formulas": [{"formula": "Ti3Sb", "space_group": "Pm-3n", "share_of_atoms": 0.667, "formation_energy_eV_per_atom": -0.444, "structure_is_from": "the Materials Project"}, {"formula": "Ti", "share_of_atoms": 0.333}], "energy_above_that_mixture_meV_per_atom": 29}, "structure": {"cell": {"a": 4.114, "b": 13.203, "c": 3.938}, "sites": [["Ti", "2a", 0, 0, 0], ["Ti", "4i", 0, 0.3288, 0], ["Ti", "4j", 0, 0.172, 0.5], ["Sb", "2c", 0.5, 0, 0.5]], "relaxed_in": "r²SCAN", "before_relaxation": {"source": "a calculated one from the Alexandria database", "space_group": "Cmmm", "cell": {"a": 4.046, "b": 13.172, "c": 4.001}, "sites": [["Ti", "2a", 0, 0, 0], ["Ti", "4i", 0, 0.3288, 0], ["Ti", "4j", 0, 0.1721, 0.5], ["Sb", "2c", 0.5, 0, 0.5]]}}, "notes_on_the_results": {"notes": ["The relaxed crystal is itself among the listed phases, one from Alexandria."]}, "run_times": {"relaxation_and_ground_state": ["The learned potential PET-MAD, first guess at the structure, which DFT may not use (6 atoms): 8 s on 4 vCPUs (AMD EPYC).", "r²SCAN single point, 8 runs: from 12 s (6 atoms, 120 k-points, spin-polarised) to 65 s (12 atoms, 480 k-points, spin-polarised) on 4 vCPUs, summing to 4.1 min.", "r²SCAN single point, 2 runs (12 atoms, 144 k-points, spin-polarised, light settings): 9 to 13 s each on 16 vCPUs.", "r²SCAN relaxation (6 atoms, 324 k-points, spin-polarised, 5 steps): 30 s on 4 vCPUs (Intel Xeon 6975P-C).", "r²SCAN relaxation (12 atoms, 189 k-points, spin-polarised, 6 steps): 29 s on 16 vCPUs (AMD EPYC).", "r²SCAN single point with band energies (12 atoms, 480 k-points, bands at 193 k-points, spin-polarised): 41 s on 16 vCPUs (AMD EPYC).", "r²SCAN single point with density of states (12 atoms, 135 k-points, 1,080-point k-mesh for the density of states, spin-polarised): 26 s on 16 vCPUs (AMD EPYC).", "r²SCAN+SOC single point with density of states (12 atoms, 135 k-points, 1,080-point k-mesh for the density of states): 93 s on 16 vCPUs (Intel Xeon).", "Together these used 75 vCPU-minutes."]}}